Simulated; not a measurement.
{"formula": "Sc5Ir4Au", "space_group": "P4/mmm", "property": "relaxed structure and formation energy", "method": {"name": "r²SCAN", "program": "dft", "known_error": "On alloys and other crystals with few anions or none in our tests, it missed measured formation enthalpies by 0.05 eV per atom and volumes by 1.5% on average. Its competing phases and elements may have used any of our builds. Put on one zero, their energies agreed within 0.13 meV per atom in nine of ten, but about one magnetic run in fifty ended in another state."}, "notes": ["A learned potential took the relaxation's first steps, and DFT finished it. No distortion of lower symmetry was looked for, except any that an order of spins or orbitals brings, so the crystal may be unstable against one.", "The values with spin–orbit coupling rest on a further run, with no atom moved. All the others leave it out.", "The hull is built from a list of measured and predicted phases of these elements, in the same method. Most of those were relaxed by a learned potential and then loosely by DFT, which in a few left the potential's cell as it was.", "In our tests the cohesive energies of 22 transition metals missed by 0.4 eV per atom on average, and a compound carries its elements' errors in proportion.", "The states at the Fermi level are averaged over about 0.1 eV.", "A label such as Sc1 counts that element's sites, in the structure's order.", "The formation energy is relative to hcp Sc (ferromagnetic in r²SCAN, unlike the real metal; the moments lower that metal by about 40 meV per Sc atom), fcc Ir and fcc Au.", "Our list of phases has no other structure of this formula, so none was compared."], "structure": {"cell": {"a": 3.177, "c": 16.975}, "sites": [["Sc", "1a", 0, 0, 0], ["Sc", "2g", 0, 0, 0.1931], ["Sc", "2g", 0, 0, 0.3878], ["Ir", "2h", 0.5, 0.5, 0.0968], ["Ir", "2h", 0.5, 0.5, 0.2921], ["Au", "1d", 0.5, 0.5, 0.5]], "relaxed_in": "r²SCAN", "before_relaxation": {"source": "a calculated one from the Alexandria database", "space_group": "P4/mmm", "cell": {"a": 3.181, "c": 17.223}, "sites": [["Sc", "1a", 0, 0, 0], ["Sc", "2g", 0, 0, 0.1926], ["Sc", "2g", 0, 0, 0.3861], ["Ir", "2h", 0.5, 0.5, 0.0965], ["Ir", "2h", 0.5, 0.5, 0.2915], ["Au", "1d", 0.5, 0.5, 0.5]]}}, "values": {"formation_energy_eV_per_atom": -1.074, "energy_above_hull_meV_per_atom": 0, "cohesive_energy_eV_per_atom": 6.28, "band_gap_eV": 0.0, "states_at_fermi_level_per_eV_per_atom": 0.28, "unenhanced_sommerfeld_coefficient_mJ_per_K2_per_mol_of_atoms": 0.66, "density_g_per_cm3": 11.54, "volume_Å3_per_atom": 17.14, "magnetic_order": "none", "formation_energy_with_spin_orbit_eV_per_atom": -1.065, "band_gap_with_spin_orbit_eV": 0.0, "states_at_fermi_level_with_spin_orbit_per_eV_per_atom": 0.24, "dimensions_of_bonding": 3, "is_polar": false, "nearest_neighbours_Å": {"Sc–Ir": 2.77, "Sc–Au": 2.95}, "neighbours": {"Sc1": "8 Ir at 2.78 Å and 6 Sc (4 at 3.18 and 2 at 3.28 Å)", "Sc2": "8 Ir (4 at 2.78 and 4 at 2.81 Å) and 6 Sc (4 at 3.18, 1 at 3.28 and 1 at 3.30 Å)", "Sc3": "4 Ir at 2.77 Å, 4 Au at 2.95 Å and 5 Sc (4 at 3.18 and 1 at 3.30 Å)", "Ir1": "8 Sc at 2.78 Å and 4 Ir at 3.18 Å", "Ir2": "8 Sc (4 at 2.77 and 4 at 2.81 Å) and 4 Ir at 3.18 Å", "Au": "8 Sc at 2.95 Å and 4 Au at 3.18 Å"}, "shortest_distances_of_other_pairs_Å": {"Ir–Au": 3.53}, "lowest_mixture_of_other_formulas": [{"formula": "Sc3Ir2Au", "space_group": "P4/mmm", "share_of_atoms": 0.6, "formation_energy_eV_per_atom": -1.034, "structure_is_from": "Alexandria"}, {"formula": "ScIr", "space_group": "Pm-3m", "share_of_atoms": 0.4, "formation_energy_eV_per_atom": -1.122, "structure_is_from": "the Materials Project"}], "energy_above_that_mixture_meV_per_atom": -5}, "notes_on_the_results": {"notes": ["The relaxed crystal is itself among the listed phases, one from Alexandria.", "No lower state came from starting with parallel spins.", "Its electrons could fill whole bands, but these overlap the next by at least 0.71 eV."]}, "run_times": {"relaxation_and_ground_state": ["The learned potential PET-MAD, first guess at the structure, which DFT may not use (10 atoms): 15 s on 4 vCPUs (AMD EPYC).", "r²SCAN single point, 5 runs (10 atoms): from 11 s (196 k-points, light settings) to 20 s (484 k-points) on 4 vCPUs (AMD EPYC), summing to 84 s.", "r²SCAN relaxation, 2 runs (10 atoms): 9 s (256 k-points, 5 steps) and 12 s (484 k-points, 4 steps) on 16 vCPUs (AMD EPYC).", "r²SCAN single point with band energies (10 atoms, 288 k-points, bands at 162 k-points): 11 s on 16 vCPUs (AMD EPYC).", "r²SCAN single point with density of states (10 atoms, 100 k-points, 800-point k-mesh for the density of states): 19 s on 4 vCPUs (AMD EPYC).", "r²SCAN+SOC single point with density of states (10 atoms, 100 k-points, 800-point k-mesh for the density of states): 18 s on 16 vCPUs (AMD EPYC).", "Together these used 21 vCPU-minutes."]}}